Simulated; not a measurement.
{"formula": "Zn3BeTe4", "space_group": "I-42m", "property": "surface energy and band edges", "of": {"face": "(1 0 2)", "termination": "Te, with Zn3BeTe2 at 0.10 Å beneath it as cut"}, "method": {"name": "r²SCAN+rVV10 on a slab, with HSE06 for the band edges that are marked so", "program": "dft", "known_error": "In our tests on ten faces, ionisation energies were on average 0.4 eV off in HSE06 and 0.8 in r²SCAN, and up to 1.1 and 1.7 too low (MgO), and seven faces' affinities 0.3 and 0.4 eV off on average, and up to 0.9 and 1.2; the surface energy is untested."}, "notes": ["The cut breaks 6.0 Zn–Te (2.62 to 2.64 Å) and 2.0 Be–Te (2.46 Å) bonds per nm², for the two new faces together.", "The slab is bare and stoichiometric. A learned potential (PET-OMat) chose its cut and starting positions, from which r²SCAN+rVV10 relaxed it, with its middle held. A reconstruction may have been missed.", "The remaining notes are on the crystal's structure and ground state.", "The gap in r²SCAN+rVV10 is typically 20 to 30% too narrow, by our tests.", "With spin–orbit coupling a gap in r²SCAN+rVV10 is usually too narrow, so it needn't be nearer the real one than the gap without."], "values": {"surface_energy_J_per_m2": 0.47, "ionisation_energy_eV": 5.4, "electron_affinity_eV": 3.1, "ionisation_energy_hse06_eV": 5.64, "electron_affinity_hse06_eV": 2.85, "gap_at_face_eV": 2.29, "tensile_surface_stress_averaged_over_directions_N_per_m": 0.3, "outer_atoms_move_out_from_slab_middle_A": {"Te": 0.19}}, "structure": {"cell": {"a": 5.972, "c": 11.918}, "sites": [["Zn", "2a", 0, 0, 0], ["Zn", "4d", 0, 0.5, 0.25], ["Be", "2b", 0, 0, 0.5], ["Te", "8i", 0.2368, 0.2368, 0.3802]], "relaxed_in": "r²SCAN+rVV10", "starting_structure": "a calculated one from the Alexandria database", "slab": {"atoms": 64, "thickness_A": 16.9, "surface_cell": {"a": 5.97, "b": 16.87, "gamma": 90.0}}}, "ground_state": {"method": "r²SCAN+rVV10", "program": "dft", "energy_above_hull_meV_per_atom": 6, "magnetic_order": "none"}, "notes_on_the_results": {"notes": ["The values leave out spin–orbit coupling, which takes the crystal's gap from 2.29 to 2.02 eV, and can move both band edges."]}, "run_times": {"this_property": ["The learned potential PET-OMat, first guess at the structure, which DFT may not use (8 atoms): 12 s on 4 vCPUs (AMD EPYC).", "The learned potential PET-OMat, screening and relaxations of candidate slabs, 3 runs (at most 128 atoms): from 47 s (1 face) to 4.3 min (13 faces) on 16 vCPUs (AMD EPYC), summing to 6.1 min.", "r²SCAN+rVV10 single point, 6 runs (cell with vacuum): from 14 s (40 atoms, 3 k-points) to 45 s (64 atoms, 8 k-points) on 16 vCPUs (AMD EPYC), summing to 2.5 min.", "r²SCAN+rVV10 single point, 7 runs: from 9 s (8 atoms, 54 k-points) to 42 s (24 atoms, 16 k-points, cell with vacuum) on 4 vCPUs (AMD EPYC), summing to 2.6 min.", "r²SCAN+rVV10 relaxation in a fixed cell, 6 runs (cell with vacuum): from 14 s (32 atoms, 9 k-points, 2 steps) to 33 s (64 atoms, 3 k-points, 5 steps) on 16 vCPUs (AMD EPYC), summing to 2.2 min.", "r²SCAN+rVV10 single point with band energies, 3 runs (cell with vacuum): from 43 s (40 atoms, 9 k-points, bands at 13 k-points) to 3.0 min (64 atoms, 8 k-points, bands at 18 k-points) on 16 vCPUs (AMD EPYC), summing to 4.5 min.", "r²SCAN+rVV10 single point with band energies, 2 runs (8 atoms, bands at 1 k-point): 8 s (32 k-points) and 9 s (75 k-points) on 4 vCPUs (AMD EPYC).", "HSE06 single point with band energies (8 atoms, 75 k-points, bands at 4 k-points): 19 s on 16 vCPUs (AMD EPYC).", "HSE06 single point, 3 runs (cell with vacuum): from 23 s (24 atoms, 4 k-points) to 87 s (40 atoms, 3 k-points) on 16 vCPUs (AMD EPYC), summing to 2.6 min.", "Together these used 5.1 vCPU-hours.", "These runs were for 3 cuts of its faces together."]}}